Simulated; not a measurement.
{"series": "Loss of Et from SnEtₙH₄₋ₙ as a radical, in the gas", "what_changes": "the number of Et ligands, n", "about": "These values are gathered from the members' own records, and the series may have further members that aren't given here. A pair of members is compared in the methods that have both. The methods disagree on it if two put it in opposite orders, each by more than any stated margin, and it's otherwise too close to tell if one is within that margin. Signs are counted likewise. A percentage is null where the mean size is within the margin. Agreement between methods doesn't show that they're right.", "quantities": [{"quantity": "the reaction's enthalpy at 298 K, in kJ/mol", "methods_and_checks": ["Single points, in Gaussian bases, on PBE0-D3(BJ) structures, with shared vibrational and spin–orbit terms. CCSD(T) is in a triple-zeta basis, with MP2's correction to quadruple zeta. A member may never have been made. The check that follows covers only the members that are marked as within it. On 36 measured main-group bond enthalpies (nearly all to H, halogens or alkyls, and none of them to Ga or In), ωB97M-V is off by a mean of 10 kJ/mol (3.1%), and passes the marks that were set beforehand."], "members": [{"member": "SnH3Et", "note": "It's within the check.", "ωB97M-V": 267.8, "PBE0-D3(BJ)": 258.9, "r²SCAN-D4": 240.7, "ωB97M(2)": 274.8, "CCSD(T)": 271.9}, {"member": "SnH2Et2", "note": "It's within the check.", "ωB97M-V": 269.6, "PBE0-D3(BJ)": 259.1, "r²SCAN-D4": 240.5, "ωB97M(2)": 276.4, "CCSD(T)": 273.9}, {"member": "SnHEt3", "note": "It's within the check.", "ωB97M-V": 269.4, "PBE0-D3(BJ)": 258.2, "r²SCAN-D4": 238.8, "ωB97M(2)": 275.9, "CCSD(T)": 273.4}, {"member": "SnEt4", "note": "It's within the check.", "ωB97M-V": 271.3, "PBE0-D3(BJ)": 259.3, "r²SCAN-D4": 238.4, "ωB97M(2)": 277.1, "CCSD(T)": 274.8}], "agreement": {"margin": 4.0, "all methods": {"on_each_member's_sign": {"agree": 4, "disagree": 0}, "on_each_pair's_order": {"agree": 0, "disagree": 0, "too_close_to_tell": 6}}, "PBE0-D3(BJ) against ωB97M-V": {"on_each_member's_sign": {"agree": 4, "disagree": 0}, "on_each_pair's_order": {"agree": 0, "disagree": 0, "too_close_to_tell": 6}, "mean_difference": -10.7, "mean_absolute_difference_as_percent_of_the_mean_size": 4.0, "mean_absolute_difference_in_changes_between_members_as_percent_of_their_mean_size": null}, "r²SCAN-D4 against ωB97M-V": {"on_each_member's_sign": {"agree": 4, "disagree": 0}, "on_each_pair's_order": {"agree": 0, "disagree": 0, "too_close_to_tell": 6}, "mean_difference": -29.9, "mean_absolute_difference_as_percent_of_the_mean_size": 11.1, "mean_absolute_difference_in_changes_between_members_as_percent_of_their_mean_size": null}, "ωB97M(2) against ωB97M-V": {"on_each_member's_sign": {"agree": 4, "disagree": 0}, "on_each_pair's_order": {"agree": 0, "disagree": 0, "too_close_to_tell": 6}, "mean_difference": 6.52, "mean_absolute_difference_as_percent_of_the_mean_size": 2.4, "mean_absolute_difference_in_changes_between_members_as_percent_of_their_mean_size": null}, "CCSD(T) against ωB97M-V": {"on_each_member's_sign": {"agree": 4, "disagree": 0}, "on_each_pair's_order": {"agree": 0, "disagree": 0, "too_close_to_tell": 6}, "mean_difference": 3.97, "mean_absolute_difference_as_percent_of_the_mean_size": 1.5, "mean_absolute_difference_in_changes_between_members_as_percent_of_their_mean_size": null}}}, {"quantity": "the length of the bond that breaks, in Å", "methods_and_checks": ["Relaxed in PBE0-D3(BJ), in the DFT code. On 33 measured gas-phase bond lengths, PBE0-D3(BJ) is off by a mean of 0.009 Å (0.5%), and passes the marks that were set beforehand."], "members": [{"member": "SnH3Et", "PBE0-D3(BJ)": 2.151}, {"member": "SnH2Et2", "PBE0-D3(BJ)": 2.156}, {"member": "SnHEt3", "PBE0-D3(BJ)": 2.159}, {"member": "SnEt4", "PBE0-D3(BJ)": 2.162}]}]}